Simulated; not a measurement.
{"series": "Core levels after adsorption of HNEt2 on the close-packed faces of bare metals", "what_changes": "the metal", "about": "These values are gathered from the members' own records, and the series may have further members that aren't given here. A pair of members is compared in the methods that have both. The methods disagree on it if two put it in opposite orders, each by more than any stated margin, and it's otherwise too close to tell if one is within that margin. Signs are counted likewise. A percentage is null where the mean size is within the margin. Agreement between methods doesn't show that they're right.", "quantities": [{"quantity": "N 1s binding energy from the Fermi level, in eV", "methods_and_checks": ["Plane-wave PAW DFT in VASP 6.6.1, as the difference of total energies with and without a core hole, corrected on a surface for the hole's periodic images. Each functional takes the same structure, which r²SCAN+rVV10 in our DFT code relaxed, mostly from a learned potential's proposal. Each element's binding energies are tied to one measured line, so the functionals' agreement on their size shows little, and it's their changes between members that test them. The runs have a frozen core, and on our test molecules r²SCAN's 2p shifts of Al, Si, P and S were on average 6 to 7% larger than all-electron PySCF's, by up to 0.6 eV, and some metals' were off by as large a share or more. A small shift whose initial- and final-state parts nearly cancel can be off by a larger one. A member with unlike atoms of an element gives the sort that its note names. Unless the quantity names an element, that atom can be of another element from one member to the next, as the one that binds comes first. Outside metals each face has its own zero, its vacuum level, so a change of binding energy between faces includes that of their potentials, and spectra wouldn't show it as it stands. Members can differ in their site and coverage, and their own records have the known errors."], "members": [{"member": "bare Cu(111)", "note": "1s of N in HNEt2, bonded to H and 2 C, and to Cu of the surface; its sort is unchecked against measurements", "r²SCAN": 399.54, "RPBE": 399.58, "PBEsol": 399.58}, {"member": "bare Mo(110)", "note": "1s of N in HNEt2, bonded to H and 2 C, and to Mo of the surface; its sort is unchecked against measurements", "r²SCAN": 399.84, "RPBE": 399.85, "PBEsol": 399.87}, {"member": "bare Ru(0001)", "note": "1s of N in HNEt2, bonded to H and 2 C, and to Ru of the surface; its sort is unchecked against measurements", "r²SCAN": 399.61, "RPBE": 399.64, "PBEsol": 399.65}, {"member": "bare Rh(111)", "note": "1s of N in HNEt2, bonded to H and 2 C, and to Rh of the surface; its sort is unchecked against measurements", "r²SCAN": 399.63, "RPBE": 399.65, "PBEsol": 399.65}, {"member": "bare Ir(111)", "note": "1s of N in HNEt2, bonded to H and 2 C, and to Ir of the surface; its sort is unchecked against measurements", "r²SCAN": 399.61, "RPBE": 399.67, "PBEsol": 399.7}], "agreement": {"margin": 0.1, "all methods": {"on_each_member's_sign": {"agree": 5, "disagree": 0}, "on_each_pair's_order": {"agree": 4, "disagree": 0, "too_close_to_tell": 6}}, "RPBE against r²SCAN": {"on_each_member's_sign": {"agree": 5, "disagree": 0}, "on_each_pair's_order": {"agree": 4, "disagree": 0, "too_close_to_tell": 6}, "mean_difference": 0.032, "mean_absolute_difference_as_percent_of_the_mean_size": 0.0, "mean_absolute_difference_in_changes_between_members_as_percent_of_their_mean_size": 19.4}, "PBEsol against r²SCAN": {"on_each_member's_sign": {"agree": 5, "disagree": 0}, "on_each_pair's_order": {"agree": 4, "disagree": 0, "too_close_to_tell": 6}, "mean_difference": 0.044, "mean_absolute_difference_as_percent_of_the_mean_size": 0.0, "mean_absolute_difference_in_changes_between_members_as_percent_of_their_mean_size": 24.2}}}, {"quantity": "shift from free HNEt2's N bonded to H and 2 C, in eV", "methods_and_checks": ["Plane-wave PAW DFT in VASP 6.6.1, as the difference of total energies with and without a core hole, corrected on a surface for the hole's periodic images. Each functional takes the same structure, which r²SCAN+rVV10 in our DFT code relaxed, mostly from a learned potential's proposal. Each element's binding energies are tied to one measured line, so the functionals' agreement on their size shows little, and it's their changes between members that test them. The runs have a frozen core, and on our test molecules r²SCAN's 2p shifts of Al, Si, P and S were on average 6 to 7% larger than all-electron PySCF's, by up to 0.6 eV, and some metals' were off by as large a share or more. A small shift whose initial- and final-state parts nearly cancel can be off by a larger one. A member with unlike atoms of an element gives the sort that its note names. Unless the quantity names an element, that atom can be of another element from one member to the next, as the one that binds comes first. Outside metals each face has its own zero, its vacuum level, so a change of binding energy between faces includes that of their potentials, and spectra wouldn't show it as it stands. Members can differ in their site and coverage, and their own records have the known errors."], "members": [{"member": "bare Cu(111)", "note": "1s of N in HNEt2, bonded to H and 2 C, and to Cu of the surface; counted from free HNEt2's N bonded to H and 2 C; its sort is unchecked against measurements", "r²SCAN": -0.05, "RPBE": -0.21, "PBEsol": -0.04}, {"member": "bare Mo(110)", "note": "1s of N in HNEt2, bonded to H and 2 C, and to Mo of the surface; counted from free HNEt2's N bonded to H and 2 C; its sort is unchecked against measurements", "r²SCAN": 0.03, "RPBE": -0.11, "PBEsol": 0.07}, {"member": "bare Ru(0001)", "note": "1s of N in HNEt2, bonded to H and 2 C, and to Ru of the surface; counted from free HNEt2's N bonded to H and 2 C; its sort is unchecked against measurements", "r²SCAN": 0.22, "RPBE": 0.1, "PBEsol": 0.29}, {"member": "bare Rh(111)", "note": "1s of N in HNEt2, bonded to H and 2 C, and to Rh of the surface; counted from free HNEt2's N bonded to H and 2 C; its sort is unchecked against measurements", "r²SCAN": 0.32, "RPBE": 0.21, "PBEsol": 0.4}, {"member": "bare Ir(111)", "note": "1s of N in HNEt2, bonded to H and 2 C, and to Ir of the surface; counted from free HNEt2's N bonded to H and 2 C; its sort is unchecked against measurements", "r²SCAN": 0.74, "RPBE": 0.62, "PBEsol": 0.81}], "agreement": {"margin": 0.1, "all methods": {"on_each_member's_sign": {"agree": 2, "disagree": 0, "too_close_to_tell": 3}, "on_each_pair's_order": {"agree": 8, "disagree": 0, "too_close_to_tell": 2}}, "RPBE against r²SCAN": {"on_each_member's_sign": {"agree": 2, "disagree": 0, "too_close_to_tell": 3}, "on_each_pair's_order": {"agree": 8, "disagree": 0, "too_close_to_tell": 2}, "mean_difference": -0.13, "mean_absolute_difference_as_percent_of_the_mean_size": 47.8, "mean_absolute_difference_in_changes_between_members_as_percent_of_their_mean_size": 6.4}, "PBEsol against r²SCAN": {"on_each_member's_sign": {"agree": 3, "disagree": 0, "too_close_to_tell": 2}, "on_each_pair's_order": {"agree": 8, "disagree": 0, "too_close_to_tell": 2}, "mean_difference": 0.054, "mean_absolute_difference_as_percent_of_the_mean_size": 19.9, "mean_absolute_difference_in_changes_between_members_as_percent_of_their_mean_size": 9.1}}}, {"quantity": "C 1s binding energy from the Fermi level, in eV", "methods_and_checks": ["Plane-wave PAW DFT in VASP 6.6.1, as the difference of total energies with and without a core hole, corrected on a surface for the hole's periodic images. Each functional takes the same structure, which r²SCAN+rVV10 in our DFT code relaxed, mostly from a learned potential's proposal. Each element's binding energies are tied to one measured line, so the functionals' agreement on their size shows little, and it's their changes between members that test them. The runs have a frozen core, and on our test molecules r²SCAN's 2p shifts of Al, Si, P and S were on average 6 to 7% larger than all-electron PySCF's, by up to 0.6 eV, and some metals' were off by as large a share or more. A small shift whose initial- and final-state parts nearly cancel can be off by a larger one. A member with unlike atoms of an element gives the sort that its note names. Unless the quantity names an element, that atom can be of another element from one member to the next, as the one that binds comes first. Outside metals each face has its own zero, its vacuum level, so a change of binding energy between faces includes that of their potentials, and spectra wouldn't show it as it stands. Members can differ in their site and coverage, and their own records have the known errors."], "members": [{"member": "bare Cu(111)", "note": "1s of C in HNEt2, bonded to 2 H, N and C; its own record has a doubt; its sort is unchecked against measurements. With a hole in every cell the work function is under 2 eV, so the species probably draws too many electrons.", "r²SCAN": 285.81, "RPBE": 285.81, "PBEsol": 285.72}, {"member": "bare Mo(110)", "note": "1s of C in HNEt2, bonded to 2 H, N and C; its sort is unchecked against measurements", "r²SCAN": 286.05, "RPBE": 286.01, "PBEsol": 285.94}, {"member": "bare Ru(0001)", "note": "1s of C in HNEt2, bonded to 2 H, N and C; its sort is unchecked against measurements", "r²SCAN": 285.6, "RPBE": 285.57, "PBEsol": 285.5}, {"member": "bare Rh(111)", "note": "1s of C in HNEt2, bonded to 2 H, N and C; its sort is unchecked against measurements", "r²SCAN": 285.57, "RPBE": 285.54, "PBEsol": 285.45}, {"member": "bare Ir(111)", "note": "1s of C in HNEt2, bonded to 2 H, N and C; its sort is unchecked against measurements", "r²SCAN": 285.35, "RPBE": 285.38, "PBEsol": 285.32}], "agreement": {"margin": 0.1, "all methods": {"on_each_member's_sign": {"agree": 5, "disagree": 0}, "on_each_pair's_order": {"agree": 9, "disagree": 0, "too_close_to_tell": 1}}, "RPBE against r²SCAN": {"on_each_member's_sign": {"agree": 5, "disagree": 0}, "on_each_pair's_order": {"agree": 9, "disagree": 0, "too_close_to_tell": 1}, "mean_difference": -0.014, "mean_absolute_difference_as_percent_of_the_mean_size": 0.0, "mean_absolute_difference_in_changes_between_members_as_percent_of_their_mean_size": 10.4}, "PBEsol against r²SCAN": {"on_each_member's_sign": {"agree": 5, "disagree": 0}, "on_each_pair's_order": {"agree": 9, "disagree": 0, "too_close_to_tell": 1}, "mean_difference": -0.09, "mean_absolute_difference_as_percent_of_the_mean_size": 0.0, "mean_absolute_difference_in_changes_between_members_as_percent_of_their_mean_size": 12.2}}}, {"quantity": "shift from free HNEt2's C bonded to 2 H, N and C, in eV", "methods_and_checks": ["Plane-wave PAW DFT in VASP 6.6.1, as the difference of total energies with and without a core hole, corrected on a surface for the hole's periodic images. Each functional takes the same structure, which r²SCAN+rVV10 in our DFT code relaxed, mostly from a learned potential's proposal. Each element's binding energies are tied to one measured line, so the functionals' agreement on their size shows little, and it's their changes between members that test them. The runs have a frozen core, and on our test molecules r²SCAN's 2p shifts of Al, Si, P and S were on average 6 to 7% larger than all-electron PySCF's, by up to 0.6 eV, and some metals' were off by as large a share or more. A small shift whose initial- and final-state parts nearly cancel can be off by a larger one. A member with unlike atoms of an element gives the sort that its note names. Unless the quantity names an element, that atom can be of another element from one member to the next, as the one that binds comes first. Outside metals each face has its own zero, its vacuum level, so a change of binding energy between faces includes that of their potentials, and spectra wouldn't show it as it stands. Members can differ in their site and coverage, and their own records have the known errors."], "members": [{"member": "bare Cu(111)", "note": "1s of C in HNEt2, bonded to 2 H, N and C; counted from free HNEt2's C bonded to 2 H, N and C; its own record has a doubt; its sort is unchecked against measurements. With a hole in every cell the work function is under 2 eV, so the species probably draws too many electrons.", "r²SCAN": -0.59, "RPBE": -0.77, "PBEsol": -0.64}, {"member": "bare Mo(110)", "note": "1s of C in HNEt2, bonded to 2 H, N and C; counted from free HNEt2's C bonded to 2 H, N and C; its sort is unchecked against measurements", "r²SCAN": -0.56, "RPBE": -0.73, "PBEsol": -0.61}, {"member": "bare Ru(0001)", "note": "1s of C in HNEt2, bonded to 2 H, N and C; counted from free HNEt2's C bonded to 2 H, N and C; its sort is unchecked against measurements", "r²SCAN": -0.6, "RPBE": -0.75, "PBEsol": -0.62}, {"member": "bare Rh(111)", "note": "1s of C in HNEt2, bonded to 2 H, N and C; counted from free HNEt2's C bonded to 2 H, N and C; its sort is unchecked against measurements", "r²SCAN": -0.54, "RPBE": -0.67, "PBEsol": -0.55}, {"member": "bare Ir(111)", "note": "1s of C in HNEt2, bonded to 2 H, N and C; counted from free HNEt2's C bonded to 2 H, N and C; its sort is unchecked against measurements", "r²SCAN": -0.33, "RPBE": -0.46, "PBEsol": -0.33}], "agreement": {"margin": 0.1, "all methods": {"on_each_member's_sign": {"agree": 5, "disagree": 0}, "on_each_pair's_order": {"agree": 4, "disagree": 0, "too_close_to_tell": 6}}, "RPBE against r²SCAN": {"on_each_member's_sign": {"agree": 5, "disagree": 0}, "on_each_pair's_order": {"agree": 4, "disagree": 0, "too_close_to_tell": 6}, "mean_difference": -0.152, "mean_absolute_difference_as_percent_of_the_mean_size": 29.0, "mean_absolute_difference_in_changes_between_members_as_percent_of_their_mean_size": 23.7}, "PBEsol against r²SCAN": {"on_each_member's_sign": {"agree": 5, "disagree": 0}, "on_each_pair's_order": {"agree": 4, "disagree": 0, "too_close_to_tell": 6}, "mean_difference": -0.026, "mean_absolute_difference_as_percent_of_the_mean_size": 5.0, "mean_absolute_difference_in_changes_between_members_as_percent_of_their_mean_size": 23.7}}}, {"quantity": "shift from free HNEt2's C bonded to 3 H and C, in eV", "methods_and_checks": ["Plane-wave PAW DFT in VASP 6.6.1, as the difference of total energies with and without a core hole, corrected on a surface for the hole's periodic images. Each functional takes the same structure, which r²SCAN+rVV10 in our DFT code relaxed, mostly from a learned potential's proposal. Each element's binding energies are tied to one measured line, so the functionals' agreement on their size shows little, and it's their changes between members that test them. The runs have a frozen core, and on our test molecules r²SCAN's 2p shifts of Al, Si, P and S were on average 6 to 7% larger than all-electron PySCF's, by up to 0.6 eV, and some metals' were off by as large a share or more. A small shift whose initial- and final-state parts nearly cancel can be off by a larger one. A member with unlike atoms of an element gives the sort that its note names. Unless the quantity names an element, that atom can be of another element from one member to the next, as the one that binds comes first. Outside metals each face has its own zero, its vacuum level, so a change of binding energy between faces includes that of their potentials, and spectra wouldn't show it as it stands. Members can differ in their site and coverage, and their own records have the known errors."], "members": [{"member": "bare Cu(111)", "note": "1s of C in HNEt2, bonded to 3 H and C; counted from free HNEt2's C bonded to 3 H and C; its own record has a doubt; its sort is unchecked against measurements. With a hole in every cell the work function is under 2 eV, so the species probably draws too many electrons.", "r²SCAN": -0.73, "RPBE": -0.9, "PBEsol": -0.79}, {"member": "bare Mo(110)", "note": "1s of C in HNEt2, bonded to 3 H and C; counted from free HNEt2's C bonded to 3 H and C; its sort is unchecked against measurements", "r²SCAN": -0.85, "RPBE": -1.02, "PBEsol": -0.9}, {"member": "bare Ru(0001)", "note": "1s of C in HNEt2, bonded to 3 H and C; counted from free HNEt2's C bonded to 3 H and C; its sort is unchecked against measurements", "r²SCAN": -0.78, "RPBE": -0.93, "PBEsol": -0.81}, {"member": "bare Rh(111)", "note": "1s of C in HNEt2, bonded to 3 H and C; counted from free HNEt2's C bonded to 3 H and C; its sort is unchecked against measurements", "r²SCAN": -0.73, "RPBE": -0.86, "PBEsol": -0.74}, {"member": "bare Ir(111)", "note": "1s of C in HNEt2, bonded to 3 H and C; counted from free HNEt2's C bonded to 3 H and C; its sort is unchecked against measurements", "r²SCAN": -0.52, "RPBE": -0.64, "PBEsol": -0.52}], "agreement": {"margin": 0.1, "all methods": {"on_each_member's_sign": {"agree": 5, "disagree": 0}, "on_each_pair's_order": {"agree": 6, "disagree": 0, "too_close_to_tell": 4}}, "RPBE against r²SCAN": {"on_each_member's_sign": {"agree": 5, "disagree": 0}, "on_each_pair's_order": {"agree": 6, "disagree": 0, "too_close_to_tell": 4}, "mean_difference": -0.148, "mean_absolute_difference_as_percent_of_the_mean_size": 20.5, "mean_absolute_difference_in_changes_between_members_as_percent_of_their_mean_size": 19.7}, "PBEsol against r²SCAN": {"on_each_member's_sign": {"agree": 5, "disagree": 0}, "on_each_pair's_order": {"agree": 6, "disagree": 0, "too_close_to_tell": 4}, "mean_difference": -0.03, "mean_absolute_difference_as_percent_of_the_mean_size": 4.2, "mean_absolute_difference_in_changes_between_members_as_percent_of_their_mean_size": 22.5}}}, {"quantity": "shift from the substrate's own line, of a surface atom that the species has changed, in eV", "methods_and_checks": ["Plane-wave PAW DFT in VASP 6.6.1, as the difference of total energies with and without a core hole, corrected on a surface for the hole's periodic images. Each functional takes the same structure, which r²SCAN+rVV10 in our DFT code relaxed, mostly from a learned potential's proposal. Each element's binding energies are tied to one measured line, so the functionals' agreement on their size shows little, and it's their changes between members that test them. The runs have a frozen core, and on our test molecules r²SCAN's 2p shifts of Al, Si, P and S were on average 6 to 7% larger than all-electron PySCF's, by up to 0.6 eV, and some metals' were off by as large a share or more. A small shift whose initial- and final-state parts nearly cancel can be off by a larger one. A member with unlike atoms of an element gives the sort that its note names. Unless the quantity names an element, that atom can be of another element from one member to the next, as the one that binds comes first. Outside metals each face has its own zero, its vacuum level, so a change of binding energy between faces includes that of their potentials, and spectra wouldn't show it as it stands. Members can differ in their site and coverage, and their own records have the known errors."], "members": [{"member": "bare Cu(111)", "note": "2p3/2 of surface Cu bonded to 9 Cu, and to N of the species; its sort is unchecked against measurements", "r²SCAN": -0.33, "RPBE": -0.33, "PBEsol": -0.33}, {"member": "bare Mo(110)", "note": "3d5/2 of surface Mo bonded to 10 Mo, and to N of the species; its sort is unchecked against measurements", "r²SCAN": -0.06, "RPBE": -0.1, "PBEsol": -0.09}, {"member": "bare Ru(0001)", "note": "3d5/2 of surface Ru bonded to 9 Ru, and to N of the species; its sort is unchecked against measurements", "r²SCAN": -0.18, "RPBE": -0.18, "PBEsol": -0.15}, {"member": "bare Rh(111)", "note": "3d5/2 of surface Rh bonded to 9 Rh, and to N of the species; its sort is unchecked against measurements", "r²SCAN": -0.07, "RPBE": -0.11, "PBEsol": -0.11}, {"member": "bare Ir(111)", "note": "4f7/2 of surface Ir bonded to 9 Ir, and to N of the species; its sort is unchecked against measurements", "r²SCAN": -0.14, "RPBE": -0.15, "PBEsol": -0.14}], "agreement": {"margin": 0.1, "all methods": {"on_each_member's_sign": {"agree": 3, "disagree": 0, "too_close_to_tell": 2}, "on_each_pair's_order": {"agree": 4, "disagree": 0, "too_close_to_tell": 6}}, "RPBE against r²SCAN": {"on_each_member's_sign": {"agree": 3, "disagree": 0, "too_close_to_tell": 2}, "on_each_pair's_order": {"agree": 4, "disagree": 0, "too_close_to_tell": 6}, "mean_difference": -0.018, "mean_absolute_difference_as_percent_of_the_mean_size": 11.5, "mean_absolute_difference_in_changes_between_members_as_percent_of_their_mean_size": 18.5}, "PBEsol against r²SCAN": {"on_each_member's_sign": {"agree": 3, "disagree": 0, "too_close_to_tell": 2}, "on_each_pair's_order": {"agree": 4, "disagree": 0, "too_close_to_tell": 6}, "mean_difference": -0.008, "mean_absolute_difference_as_percent_of_the_mean_size": 12.8, "mean_absolute_difference_in_changes_between_members_as_percent_of_their_mean_size": 26.2}}}]}